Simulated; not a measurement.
{"title": "Al in place of Si, by its depth in H-covered Si(001)-2×1, strained by +1.5% in its plane", "sort": "surface segregation", "process": "epitaxy on Si from the vapour, or its doping, pretreatment or contamination", "equation": "Al (deep) + Si (shallow) → Al (shallow) + Si (deep)", "surface": "H-covered Si(001)-2×1, strained by +1.5% in its plane: rows of dimers, eight to a cell. Each dangling bond bears H.", "series": [{"series": "surface segregation, as the dopant changes (crystal: Si; face: (001)-2×1; cover: H; strain: strained by +1.5% in its plane)", "what_changes": "the dopant", "here": "Al"}, {"series": "surface segregation, as the strain changes (dopant: Al; crystal: Si; face: (001)-2×1; cover: H)", "what_changes": "the strain", "here": "strained by +1.5% in its plane"}, {"series": "surface segregation, as the cover changes (dopant: Al; crystal: Si; face: (001)-2×1; strain: strained by +1.5% in its plane)", "what_changes": "the cover", "here": "H"}], "method": {"slab": "The slab has 14 atomic layers, and was built, before its strain, at the bulk's r²SCAN+rVV10 lattice constants. Its lowest two layers are held, as is the underside's ending of H. The top's reconstruction and cover were chosen, and weren't tested against others. The dopant was relaxed from the lattice's sites. No other form, such as an interstitial, was searched for. For this record DFT relaxed all but the 64 held atoms of the slab's 272 (AlSi₂₂₃H₄₈), in a periodic cell of 15.61 by 15.61 Å at 90° (2.44 nm²) that is 32.5 Å high. Any DFT that went into making the slab beforehand, as for its lattice constants, was done in our DFT code, another plane-wave PAW code.", "dft": "Plane-wave PAW DFT in VASP 6.6.1, with a cutoff of 500 eV, the single k-point (0.25, 0.25), Gaussian smearing of 0.02 eV and a dipole correction. Each gas is one molecule in a box, at the same cutoff. The PAW datasets are VASP's Al, H_GW and Si, whose projectors are applied in real space on slabs. Structures were converged on r²SCAN+rVV10's own forces, to 0.03 eV/Å unless a doubt says otherwise, by our optimiser, in which a learned potential only chooses the next point. Each energy is then a single point from a fresh start, with its total moment held at a whole number. Where a closed shell on a slab had orbitals that polarise easily, or a narrow gap, a start with opposed moments was tried too, and a triplet if that won, if the gap was narrow or, in r²SCAN+rVV10, if one atom had filled and empty levels close together. A molecule with a small gap was tried at other total moments. Other methods began from r²SCAN+rVV10's moments, and on a slab kept an open shell's total. The lowest state is given, and that search can miss a lower one. The values in HSE06-D3(BJ), rev-vdW-DF2 and RPBE are such single points on r²SCAN+rVV10's structures, and not those methods' own minima or saddles. RPBE has no dispersion term, so can put a state that dispersion binds, as it does a large adsorbed molecule, far too high. Short launches in RPBE start each run, seed its spins, and print the charges of r²SCAN+rVV10's orbitals, which they then hold still. Their energies and forces, of which VASP can warn, aren't used.", "search": "Each slab was relaxed by DFT from the built lattice, with no search for rebuilt forms, so a lower form may exist."}, "known_errors": ["This sort of step missed our check against measurements. Against 6 measured segregation enthalpies on Si(001) and Ge(001), r²SCAN+rVV10 was off by 0.29 eV on average (53% of their mean size), and too low in 4. On the same structures the error was 0.30 eV (53%) in HSE06-D3(BJ), 0.26 eV (47%) in rev-vdW-DF2, 0.28 eV (51%) in RPBE. Of 9 differences over 0.3 eV between those cases, r²SCAN+rVV10 had the right sign in 8, and was off by 0.39 eV (72%) on average. The references are all one laboratory's, from growth that may not have reached equilibrium, and no compound was checked. These checks, and any counts of repeated searches, are from calculations in our DFT code, another code. On our DFT code's structures for 81 cases, VASP's barriers and energies differed from that code's by a mean 0.016 eV in r²SCAN+rVV10 (1.4% of their mean size), by 0.009 eV or less in HSE06-D3(BJ) and RPBE (under 1%), and by 0.031 eV in rev-vdW-DF2 (3%). In the 38 quickest of 64 cases that were repeated whole, r²SCAN+rVV10's values differed by a median 0.013 eV (1%). But three of those searches ended with another path or site, and had values up to fourfold, or 1.5 eV, apart.", "In our DFT code, a finer k-mesh moved barriers and reaction energies by under 0.01 eV on average (under 1%), and by 0.17 eV at most.", "Segregation energies can depend more on the k-mesh than that average, where the dopant gives a carrier. A dopant can also give its carrier to the surface's own states, and its energy then needn't have levelled off by the deep reference's layer. Those tests were in our DFT code.", "Energies are electronic ones, extrapolated to no smearing, with no zero-point, thermal or entropy terms and no spin–orbit coupling. They hold for this slab and coverage, and the slab's size wasn't varied for this case."], "doubts": ["Some of these results are doubtful; see the notes after them."], "values": [{"quantity": "segregation energy to the top atomic layer", "definition": "The neutral slab's energy with the Al atom there, less that with it in the ninth atomic layer, so it's negative where the shallower site is favoured. There is one Al atom to 244 Å² of the face, so neither state is the dilute bulk's. In a covered site the Al atom starts bonded to that site's H.", "eV": {"r²SCAN+rVV10": 0.09, "HSE06-D3(BJ)": null, "rev-vdW-DF2": 0.03, "RPBE": 0.05}, "agreement": "The slab's 2 methods with dispersion agree on the sign, and span 0.06 eV. RPBE, without dispersion, has the same sign as r²SCAN+rVV10."}, {"quantity": "segregation energy to the second atomic layer", "definition": "As for the value before, at this site.", "eV": {"r²SCAN+rVV10": 0.03, "HSE06-D3(BJ)": 0.05, "rev-vdW-DF2": 0.02, "RPBE": 0.03}, "agreement": "The slab's 3 methods with dispersion agree on the sign, and span 0.03 eV."}, {"quantity": "segregation energy to the third atomic layer (between the dimer rows)", "definition": "As for the value before, at this site.", "eV": {"r²SCAN+rVV10": -0.22, "HSE06-D3(BJ)": -0.2, "rev-vdW-DF2": -0.21, "RPBE": -0.21}, "agreement": "The slab's 3 methods with dispersion agree on the sign, and span 0.02 eV, or 9% of r²SCAN+rVV10's value. RPBE, without dispersion, has the same sign as r²SCAN+rVV10."}, {"quantity": "segregation energy to the third atomic layer (under a dimer row)", "definition": "As for the value before, at this site.", "eV": {"r²SCAN+rVV10": 0.23, "HSE06-D3(BJ)": 0.22, "rev-vdW-DF2": 0.23, "RPBE": 0.23}, "agreement": "The slab's 3 methods with dispersion agree on the sign, and span 0.01 eV, or 4% of r²SCAN+rVV10's value. RPBE, without dispersion, has the same sign as r²SCAN+rVV10."}, {"quantity": "segregation energy to the fourth atomic layer (between the dimer rows)", "definition": "As for the value before, at this site.", "eV": {"r²SCAN+rVV10": -0.12, "HSE06-D3(BJ)": -0.1, "rev-vdW-DF2": -0.11, "RPBE": -0.12}, "agreement": "The slab's 3 methods with dispersion agree on the sign, and span 0.02 eV, or 17% of r²SCAN+rVV10's value. RPBE, without dispersion, has the same sign as r²SCAN+rVV10."}, {"quantity": "segregation energy to the fourth atomic layer (under a dimer row)", "definition": "As for the value before, at this site.", "eV": {"r²SCAN+rVV10": 0.18, "HSE06-D3(BJ)": 0.16, "rev-vdW-DF2": 0.17, "RPBE": 0.16}, "agreement": "The slab's 3 methods with dispersion agree on the sign, and span 0.02 eV, or 11% of r²SCAN+rVV10's value. RPBE, without dispersion, has the same sign as r²SCAN+rVV10."}, {"quantity": "segregation energy to the sixth atomic layer", "definition": "As for the value before, at this site.", "eV": {"r²SCAN+rVV10": -0.01, "HSE06-D3(BJ)": -0.01, "rev-vdW-DF2": -0.01, "RPBE": -0.01}, "agreement": "The slab's 3 methods with dispersion agree on the sign, and span 0.00 eV."}, {"quantity": "segregation energy to the top atomic layer, with that site's H gone to the gas as ½ H₂", "definition": "The energy of the slab with a bare Al atom in its top layer and of half a H₂ molecule, less that of the wholly covered slab with the Al atom in the ninth atomic layer.", "eV": {"r²SCAN+rVV10": -0.19, "HSE06-D3(BJ)": -0.4, "rev-vdW-DF2": -0.18, "RPBE": -0.26}, "agreement": "The slab's 3 methods with dispersion agree on the sign, and span 0.22 eV, or 116% of r²SCAN+rVV10's value. RPBE, without dispersion, has the same sign as r²SCAN+rVV10."}], "notes": ["HSE06-D3(BJ) gave no energy for the state “Al in the top atomic layer”. Its calculation crashed, or ran out of time or memory.", "HSE06-D3(BJ)'s values, and any that build on them, are less sure for the state “Al in the second atomic layer”, the state “Al in the third atomic layer (between the dimer rows)”, the state “Al in the third atomic layer (under a dimer row)”, the state “Al in the fourth atomic layer (between the dimer rows)”, the state “Al in the fourth atomic layer (under a dimer row)”, the state “Al in the sixth atomic layer” and the state “Al in the ninth atomic layer”, where r²SCAN+rVV10's gap is under 0.3 eV, since exact exchange on so few k-points can open a false gap.", "HSE06-D3(BJ)'s exact exchange is on VASP's coarser grid (PRECFOCK = Fast). "], "states": {"about": "All of these are r²SCAN+rVV10's, unless a key names another method. An atom's number is its place in the cell, and a bonded neighbour is any atom within about 1.3 times the sum of the covalent radii, which at a saddle can be a mere contact. An atom's moment is that within its Voronoi cell. A slab's gap and edges are those of the whole thin slab at its k-points, surface states and underside included, so they aren't the material's own. Those points omit Γ, so they can overstate even the slab's gap, and serve only to compare states. Where a molecule has no bound empty level, its LUMO is a state of its box. The dipole is the whole cell's, and is positive where its positive end is on top. Bader's charges are left out where their basins were doubtful, and on a slab with covalent bonds between like atoms, where their signs can mislead. Hirshfeld's are on another scale, and are usually several times smaller. ", "each": [{"state": "Al in the top atomic layer", "formula": "AlSi₂₂₃H₄₈", "forms_relaxed_by_dft": 1, "bonded_neighbours_Å": {"Al11": "H271 1.59, Si23 2.51, Si27 2.53, Si12 2.53"}, "hirshfeld_charges_e": {"Al11": 0.14}, "moments_muB": {"cell": 1.0}, "gap_eV": {"r²SCAN+rVV10": 0.05}, "dipole_e_Å": -0.35, "positions_Å": "Al11 8.54 7.81 24.57; Si12 11.07 7.81 24.36; Si23 7.90 5.88 23.10; Si27 7.91 9.75 23.09; H271 7.93 7.82 26.04"}, {"state": "Al in the second atomic layer", "formula": "AlSi₂₂₃H₄₈", "forms_relaxed_by_dft": 1, "bonded_neighbours_Å": {"Al23": "Si11 2.46, Si7 2.46, Si38 2.47, Si39 2.48"}, "hirshfeld_charges_e": {"Al23": 0.06}, "moments_muB": {"cell": 1.0}, "gap_eV": {"r²SCAN+rVV10": 0.03, "HSE06-D3(BJ)": 0.08}, "dipole_e_Å": -0.3, "positions_Å": "Si7 8.61 3.82 24.39; Si11 8.60 7.91 24.40; Al23 7.87 5.87 23.25; Si38 5.82 5.86 21.88; Si39 9.74 5.85 21.62"}, {"state": "Al in the third atomic layer (between the dimer rows)", "formula": "AlSi₂₂₃H₄₈", "forms_relaxed_by_dft": 1, "bonded_neighbours_Å": {"Al38": "Si22 2.46, Si23 2.46, Si58 2.46, Si54 2.46"}, "hirshfeld_charges_e": {"Al38": 0.06}, "moments_muB": {"cell": 1.0}, "gap_eV": {"r²SCAN+rVV10": 0.02, "HSE06-D3(BJ)": 0.06}, "dipole_e_Å": -0.23, "positions_Å": "Si22 3.72 5.85 23.15; Si23 7.98 5.85 23.15; Al38 5.85 5.85 21.93; Si54 5.85 3.87 20.46; Si58 5.85 7.83 20.46"}, {"state": "Al in the third atomic layer (under a dimer row)", "formula": "AlSi₂₂₃H₄₈", "forms_relaxed_by_dft": 1, "bonded_neighbours_Å": {"Al39": "Si55 2.42, Si59 2.42, Si24 2.45, Si23 2.45"}, "hirshfeld_charges_e": {"Al39": 0.04}, "moments_muB": {"cell": 1.0}, "gap_eV": {"r²SCAN+rVV10": 0.05, "HSE06-D3(BJ)": 0.14}, "band_edges_from_the_vacuum_eV": {"HSE06-D3(BJ)": {"highest_filled": -5.33, "lowest_empty": -5.19}}, "dipole_e_Å": -0.13, "positions_Å": "Si23 7.84 5.86 23.14; Si24 11.67 5.85 23.14; Al39 9.76 5.85 21.60; Si55 9.75 3.84 20.25; Si59 9.75 7.87 20.25"}, {"state": "Al in the fourth atomic layer (between the dimer rows)", "formula": "AlSi₂₂₃H₄₈", "forms_relaxed_by_dft": 1, "bonded_neighbours_Å": {"Al58": "Si75 2.45, Si74 2.45, Si38 2.45, Si42 2.45"}, "hirshfeld_charges_e": {"Al58": 0.05}, "moments_muB": {"cell": 1.0}, "gap_eV": {"r²SCAN+rVV10": 0.03, "HSE06-D3(BJ)": 0.07}, "dipole_e_Å": -0.1, "positions_Å": "Si38 5.85 5.79 21.92; Si42 5.85 9.81 21.91; Al58 5.85 7.80 20.50; Si74 3.91 7.80 19.01; Si75 7.79 7.80 19.01"}, {"state": "Al in the fourth atomic layer (under a dimer row)", "formula": "AlSi₂₂₃H₄₈", "forms_relaxed_by_dft": 1, "bonded_neighbours_Å": {"Al59": "Si39 2.42, Si76 2.42, Si43 2.42, Si75 2.42"}, "hirshfeld_charges_e": {"Al59": 0.05}, "moments_muB": {"cell": 1.0}, "gap_eV": {"r²SCAN+rVV10": 0.07, "HSE06-D3(BJ)": 0.2}, "band_edges_from_the_vacuum_eV": {"HSE06-D3(BJ)": {"highest_filled": -5.27, "lowest_empty": -5.08}}, "dipole_e_Å": -0.03, "positions_Å": "Si39 9.75 5.78 21.58; Si43 9.75 9.83 21.58; Al59 9.75 7.80 20.25; Si75 7.67 7.80 19.02; Si76 11.83 7.80 19.02"}, {"state": "Al in the sixth atomic layer", "formula": "AlSi₂₂₃H₄₈", "forms_relaxed_by_dft": 1, "bonded_neighbours_Å": {"Al87": "Si71 2.43, Si102 2.43, Si103 2.43, Si75 2.43"}, "hirshfeld_charges_e": {"Al87": 0.05}, "moments_muB": {"cell": 1.0}, "gap_eV": {"r²SCAN+rVV10": 0.05, "HSE06-D3(BJ)": 0.14}, "band_edges_from_the_vacuum_eV": {"HSE06-D3(BJ)": {"highest_filled": -5.21, "lowest_empty": -5.07}}, "dipole_e_Å": 0.06, "positions_Å": "Si71 7.73 3.84 19.06; Si75 7.73 7.87 19.06; Al87 7.77 5.85 17.69; Si102 5.78 5.85 16.29; Si103 9.81 5.85 16.36"}, {"state": "Al in the ninth atomic layer", "formula": "AlSi₂₂₃H₄₈", "forms_relaxed_by_dft": 1, "bonded_neighbours_Å": {"Al139": "Si122 2.43, Si155 2.43, Si123 2.43, Si151 2.43"}, "hirshfeld_charges_e": {"Al139": 0.05}, "moments_muB": {"cell": 1.0}, "gap_eV": {"r²SCAN+rVV10": 0.04, "HSE06-D3(BJ)": 0.12}, "band_edges_from_the_vacuum_eV": {"HSE06-D3(BJ)": {"highest_filled": -5.14, "lowest_empty": -5.02}}, "dipole_e_Å": 0.25, "positions_Å": "Si122 5.79 7.80 15.01; Si123 9.82 7.80 15.06; Al139 7.82 7.80 13.67; Si151 7.81 5.79 12.30; Si155 7.81 9.81 12.30"}, {"state": "Al in the top atomic layer, without that site's H", "formula": "AlSi₂₂₃H₄₇", "forms_relaxed_by_dft": 1, "bonded_neighbours_Å": {"Al11": "Si23 2.41, Si27 2.41, Si12 2.47"}, "hirshfeld_charges_e": {"Al11": 0.2}, "gap_eV": {"r²SCAN+rVV10": 1.25, "HSE06-D3(BJ)": 1.66}, "band_edges_from_the_vacuum_eV": {"r²SCAN+rVV10": {"highest_filled": -4.93, "lowest_empty": -3.68}, "HSE06-D3(BJ)": {"highest_filled": -5.15, "lowest_empty": -3.48}}, "dipole_e_Å": 0.28, "positions_Å": "Al11 8.71 7.80 24.03; Si12 11.16 7.80 24.34; Si23 7.85 5.75 23.09; Si27 7.86 9.85 23.09"}, {"state": "H₂ in the gas", "formula": "H₂", "bonded_neighbours_Å": {"H1": "H2 0.74"}, "hirshfeld_charges_e": {"H1": 0.0}, "homo_lumo_gap_eV": {"r²SCAN+rVV10": 10.86, "HSE06-D3(BJ)": 11.46}}]}, "notes_on_the_results": {"doubts": ["In the state “Al in the top atomic layer”, the state “Al in the second atomic layer”, the state “Al in the third atomic layer (between the dimer rows)”, the state “Al in the fourth atomic layer (between the dimer rows)”, the state “Al in the sixth atomic layer” and the state “Al in the ninth atomic layer” the slab has no gap over its k-points, as where a carrier spreads through it, so its total moment is only the one that was imposed. "]}, "run_times": ["r²SCAN+rVV10 relaxation in VASP, with the learned potential PET-MAD choosing the steps, 9 runs (271 to 272 atoms): 1,930 to 5,581 s each on 32 vCPUs (AMD EPYC, Intel Xeon).", "r²SCAN+rVV10 single point in VASP, after a rough start in RPBE, 9 runs (271 to 272 atoms): 1,734 to 9,594 s each on 32 vCPUs (AMD EPYC, Intel Xeon).", "r²SCAN+rVV10 relaxation of a molecule in VASP, with the learned potential PET-MAD choosing the steps (2 atoms): 67 s on 8 vCPUs (AMD EPYC).", "r²SCAN+rVV10 single point of a molecule in VASP, after a rough start in RPBE (2 atoms): 107 s on 8 vCPUs (Intel Xeon).", "rev-vdW-DF2 single point in VASP, after a rough start in RPBE, 9 runs (271 to 272 atoms): 745 to 2,477 s each on 32 vCPUs (AMD EPYC, Intel Xeon).", "RPBE single point in VASP, after a rough start in RPBE, 9 runs (271 to 272 atoms): 882 to 1,798 s each on 32 vCPUs (AMD EPYC, Intel Xeon).", "a single point in VASP, with no result as it passed its time limit, 2 runs: 54,004 s each on 32 vCPUs (AMD EPYC).", "HSE06-D3(BJ) single point in VASP, after a rough start in RPBE, 8 runs (271 to 272 atoms): 7,571 to 21,896 s each on 32 vCPUs (AMD EPYC, Intel Xeon).", "rev-vdW-DF2 single point of a molecule in VASP, after a rough start in RPBE (2 atoms): 34 s on 8 vCPUs (AMD EPYC).", "RPBE single point of a molecule in VASP, after a rough start in RPBE (2 atoms): 19 s on 8 vCPUs (AMD EPYC).", "HSE06-D3(BJ) single point of a molecule in VASP, after a rough start in RPBE (2 atoms): 26 s on 8 vCPUs (AMD EPYC)."]}